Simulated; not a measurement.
{"formula": "Ag2GeF8", "space_group": "C2/m", "property": "band gap and magnetic moments under pressure", "method": {"name": "r²SCAN+rVV10, from cells of slightly less and more volume with the shape and atoms relaxed, at 0 K", "program": "dft", "known_error": "In our tests of r²SCAN on nine mostly stiff crystals without moments, the gap's dE/d ln V was on average 1.0 eV from the measured one and its dE/dP 7 meV per GPa, though a soft crystal's error per GPa can be many times that, and those tests say nothing of a magnet's slopes."}, "notes": ["The remaining notes are on the crystal's structure and ground state.", "Without a U, the gap in r²SCAN+rVV10 of a compound with moments on an open d shell can be several times too narrow.", "r²SCAN+rVV10 can choose the wrong magnetic order, or give one to a crystal that really has none."], "caution": "Some of these results are doubtful; see the notes after them.", "structure": {"cell": {"a": 8.814, "b": 7.048, "c": 4.594, "beta": 98.37}, "sites": [["Ag", "4i", 0.3567, 0, 0.7258], ["Ge", "2a", 0, 0, 0], ["F", "4i", 0.1196, 0, 0.708], ["F", "4i", 0.4113, 0, 0.2449], ["F", "8j", 0.1223, 0.1776, 0.1894]], "relaxed_in": "r²SCAN+rVV10", "starting_structure": "a calculated one from the Alexandria database"}, "values": {"gap_slope_with_pressure_meV_per_GPa": -21.2, "gap_slope_with_log_volume_eV": 1.04, "least_direct_gap_slope_with_log_volume_eV": 1.09, "log_moment_slope_with_log_volume": 0.07, "hydrostatic_bulk_modulus_GPa": 49.1}, "ground_state": {"method": "r²SCAN+rVV10", "program": "dft", "energy_above_hull_meV_per_atom": 39, "band_gap_eV": 0.71, "magnetic_order": "antiferromagnetic"}, "notes_on_the_results": {"notes": ["With 2% less and more volume (steps of 0.02 in ln V), and the shape and atoms relaxed, in the same magnetic order, the pressure changes by +1.05 and −0.92 GPa, which is a bulk modulus of 49.1 GPa. Each 1% of volume changes a by 0.25%, b by 0.16% and c by 0.34%, and the angles too.", "The r²SCAN+rVV10 gap changes by −22 meV when squeezed and by +19 meV when stretched, so dE/d ln V is 1.04 eV and dE/dP is −21.2 meV per GPa.", "The least direct gap changes by −23 meV when squeezed and by +21 meV when stretched, so its dE/d ln V is 1.09 eV and its dE/dP is −22.3 meV per GPa.", "The integral of the spin density's size, which is 0.17 μB per atom, changes by −0.07% when squeezed and by +0.20% when stretched, so d ln m/d ln V is 0.07.", "Its elastic constants didn't settle whether the structure is mechanically stable, and these results are for it with its symmetry kept.", "The remaining notes are on the crystal's structure and ground state.", "The crystal's relaxation moved far from the starting structure.", "The crystal's strongest bonds, judged by their lengths, formed layers before its relaxation, and now form a three-dimensional network."]}, "run_times": {"this_property": ["r²SCAN+rVV10 relaxation in a fixed cell, 9 runs (22 atoms, 144 k-points, spin-polarised): from 21 s (2 steps) to 42 s (6 steps) on 16 vCPUs (AMD EPYC), summing to 4.5 min.", "r²SCAN+rVV10 single point with band energies, 3 runs (22 atoms, 144 k-points, spin-polarised): from 20 s (bands at 53 k-points) to 41 s (bands at 56 k-points) on 16 vCPUs (AMD EPYC), summing to 86 s.", "Together these used 95 vCPU-minutes."]}}